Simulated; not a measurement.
{"formula": "CrZr3S8", "space_group": "R-3m", "property": "one free layer's structure and bands, and the energy to peel it off the crystal", "method": {"name": "r²SCAN+rVV10", "program": "dft", "known_error": "Layers with moments or a Hubbard U are all but untested against measurement, and in our tests of r²SCAN+rVV10 on others its exfoliation energies lay within the wide scatter of measurements for three crystals and 35% under the one measurement for a fourth, and of gapless layers only graphene has been compared, whose work function it put 0.3 eV too low."}, "notes": ["The layer's values leave out spin–orbit coupling.", "The free layer keeps the order of spins that it has within the crystal, though the crystal as a whole is antiferromagnetic, and no other was tried.", "r²SCAN can give a metal moments that the real one lacks, so the layer's may be false, and so may the bands that it has with them.", "The shortest contact between the crystal's layers is S–S.", "The layer was relaxed with about 14 Å of vacuum between its images, keeping its symmetry, and wasn't tested for distortions or unstable vibrations. Its cell is converged to about 0.3% by its stress, with any steps made between relaxations in fixed cells.", "The space group and the ground state are the bulk crystal's, as are the sizes of the errors in the later notes, though their warnings about the method hold for the layer too.", "The remaining notes are on the crystal's structure and ground state.", "Without a U, r²SCAN+rVV10 can turn an insulating sulfide or selenide with moments into a metal, as r²SCAN did GaV₄S₈ in our tests, though most such metals had no gap in HSE06 either.", "r²SCAN+rVV10 can give a metal moments that are too large, or that the real one lacks, and can choose the wrong order."], "caution": "Some of these results are doubtful; see the notes after them.", "structure": {"free_layer": {"layer_group_in_its_standard_setting": "p-3m1", "cell": {"a": 7.152, "b": 7.152, "gamma": 120.0}, "columns": ["element", "x", "y", "height_Å", "moment_within_its_sphere_μB"], "atoms": [["Cr", 0.0, 0.0, 0.0, 2.54], ["Zr", 0.0, 0.5, 0.0, 0.01], ["Zr", 0.5, 0.0, 0.0, 0.01], ["Zr", 0.5, 0.5, 0.0, 0.01], ["S", 0.6667, 0.3333, -1.499, -0.05], ["S", 0.1587, 0.3173, -1.429, -0.07], ["S", 0.1587, 0.8413, -1.429, -0.07], ["S", 0.6827, 0.8413, -1.429, -0.07], ["S", 0.3173, 0.1587, 1.429, -0.07], ["S", 0.8413, 0.1587, 1.429, -0.07], ["S", 0.8413, 0.6827, 1.429, -0.07], ["S", 0.3333, 0.6667, 1.499, -0.05]], "relaxed_in": "r²SCAN+rVV10"}, "bulk_crystal": {"cell": {"a": 7.206, "c": 17.579}, "sites": [["Cr", "3a", 0, 0, 0], ["Zr", "9e", 0.5, 0, 0], ["S", "6c", 0, 0, 0.2494], ["S", "18h", 0.1591, 0.8409, 0.0802]], "relaxed_in": "r²SCAN+rVV10", "starting_structure": "a guess, made by putting other elements into a known structure and scaling its cell"}}, "values": {"exfoliation_energy_meV_per_Å2": 17.5, "exfoliation_energy_meV_per_atom": 66, "exfoliation_energy_from_a_better_stacking_meV_per_Å2": 20.3, "layer_band_gap_eV": 0.0, "layer_states_at_fermi_level_per_eV_per_atom": 0.3, "layer_work_function_eV": 6.85, "layer_magnetic_order": "ferromagnetic", "layer_net_moment_μB_per_formula_unit": 2.23, "layer_thickness_between_outermost_nuclei_Å": 3.0, "layer_strain_when_freed_percent": {"least": -0.8, "greatest": -0.7}, "layer_spacing_in_the_crystal_Å": 5.86, "shortest_contact_between_layers_Å": 3.57}, "ground_state": {"method": "r²SCAN+rVV10", "program": "dft", "energy_above_hull_meV_per_atom": 114, "magnetic_order": "antiferromagnetic", "kind_of_order_is_decided_in_this_method": false}, "notes_on_the_results": {"notes": ["By an estimate from runs of rigid layers, the crystal would gain 2.8 meV/Å² by sliding its layers to another stacking.", "The remaining notes are on the crystal's structure and ground state.", "The crystal's relaxation moved far from the starting structure.", "The crystal's relaxation began in space group C2/m with 12 atoms in the primitive cell, and ended within 0.03 Å of the higher symmetry of space group R-3m.", "The magnetic order is undecided, since the lowest states are too close to rank with confidence.", "The ground state's Fermi level lies about 0.3 eV below a gap of about 1.1 eV, with 2 holes between them for every 24 atoms."]}, "run_times": {"this_property": ["r²SCAN+rVV10 single point, 10 runs (spin-polarised): from 16 s (12 atoms, 64 k-points, cell with vacuum) to 5.0 min (24 atoms, 384 k-points) on 16 vCPUs (AMD EPYC), summing to 31 min.", "r²SCAN+rVV10 relaxation in a fixed cell, 3 runs (12 atoms, 64 k-points, spin-polarised, cell with vacuum, 4 steps): 11 to 14 s each on 16 vCPUs (AMD EPYC), summing to 38 s.", "r²SCAN+rVV10 single point with band energies, 2 runs (12 atoms, 64 k-points, spin-polarised, cell with vacuum): 15 s (bands at 13 k-points) and 24 s (bands at 54 k-points) on 16 vCPUs (AMD EPYC).", "Together these used 8.5 vCPU-hours."]}}